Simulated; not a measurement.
{"formula": "Rb2LiYCl6", "space_group": "P2_1/c", "property": "relaxed structure and formation energy", "method": {"name": "r²SCAN+rVV10", "program": "dft"}, "notes": ["A learned potential took the relaxation's first steps, and DFT finished it. No distortion of lower symmetry was looked for, except any that an order of spins or orbitals brings, so the crystal may be unstable against one.", "The hull is built from a list of measured and predicted phases of these elements, in the same method. Most of those were relaxed by a learned potential and then loosely by DFT, which in a few left the potential's cell as it was.", "In our tests the cohesive energies of 22 transition metals missed by 0.4 eV per atom on average, and a compound carries its elements' errors in proportion.", "A label such as Cl1 counts that element's sites, in the structure's order.", "The formation energy is relative to bcc Rb, bcc Li, hcp Y (ferromagnetic in r²SCAN+rVV10, unlike the real metal; the moments lower that metal by about 40 meV per Y atom) and Cl₂ molecules.", "The gap of a halide in r²SCAN+rVV10 is typically 25 to 35% too narrow, by our tests."], "values": {"formation_energy_eV_per_atom": -2.486, "energy_above_hull_meV_per_atom": 0, "cohesive_energy_eV_per_atom": 4.04, "band_gap_eV": 5.54, "gap_is_direct": true, "least_direct_gap_eV": 5.54, "density_g_per_cm3": 2.96, "volume_Å3_per_atom": 26.86, "magnetic_order": "none", "dimensions_of_bonding": 3, "is_polar": false, "nearest_neighbours_Å": {"Li–Cl": 2.54, "Y–Cl": 2.62, "Rb–Cl": 3.34}, "neighbours": {"Rb": "12 Cl at 3.34 to 4.08 Å [RbCl₁₂ cuboctahedron]", "Li": "6 Cl (4 at 2.54 and 2 at 2.56 Å) [LiCl₆ octahedron]", "Y": "6 Cl at 2.62 Å [YCl₆ octahedron]", "Cl1": "1 Li at 2.54 Å, 1 Y at 2.62 Å and 4 Rb (3 at 3.34 to 3.61 and 1 at 4.08 Å)", "Cl2": "1 Li at 2.54 Å, 1 Y at 2.62 Å and 4 Rb (3 at 3.34 to 3.62 and 1 at 4.06 Å)", "Cl3": "1 Li at 2.56 Å, 1 Y at 2.62 Å and 4 Rb at 3.37 to 3.86 Å"}, "lowest_mixture_of_other_formulas": [{"formula": "Rb2YCl5", "space_group": "Pnma", "share_of_atoms": 0.8, "formation_energy_eV_per_atom": -2.575, "structure_is_from": "Alexandria"}, {"formula": "LiCl", "space_group": "Fm-3m", "share_of_atoms": 0.2, "formation_energy_eV_per_atom": -2.126, "structure_is_from": "the Materials Project"}], "energy_above_that_mixture_meV_per_atom": 0}, "structure": {"cell": {"a": 7.227, "b": 7.223, "c": 12.563, "beta": 125.01}, "sites": [["Rb", "4e", 0.2454, 0.0212, 0.7494], ["Li", "2a", 0, 0, 0], ["Y", "2d", 0.5, 0, 0.5], ["Cl", "4e", 0.1976, 0.2247, 0.4803], ["Cl", "4e", 0.257, 0.7168, 0.4814], ["Cl", "4e", 0.2845, 0.0013, 0.2469]], "relaxed_in": "r²SCAN+rVV10", "before_relaxation": {"source": "a calculated one from the Alexandria database", "space_group": "P2_1/c", "cell": {"a": 7.4, "b": 7.406, "c": 12.82, "beta": 125.21}, "sites": [["Rb", "4e", 0.2464, 0.0187, 0.7496], ["Li", "2a", 0, 0, 0], ["Y", "2d", 0.5, 0, 0.5], ["Cl", "4e", 0.2055, 0.2275, 0.4799], ["Cl", "4e", 0.2535, 0.7252, 0.4805], ["Cl", "4e", 0.2875, 0.0034, 0.2488]]}}, "notes_on_the_results": {"notes": ["Through its 6 Cl, Li shares corners with 6 Y. Through its 6 Cl, Y shares corners with 6 Li. That count leaves out Rb.", "Another structure of this formula, one from the Materials Project in space group Fm-3m, lies 2 meV per atom above the crystal, which counts as a tie, and has nearly the same volume.", "No moments survive from a start with parallel spins.", "The band gap is direct, at Γ."], "on_the_method": {"known_error": "On compounds with a large volume per atom in our tests, it missed measured formation enthalpies by 0.06 eV per atom and volumes by 1.7% on average. Its competing phases and elements may have used any of our builds. Put on one zero, their energies agreed within 0.13 meV per atom in nine of ten, but about one magnetic run in fifty ended in another state."}}, "run_times": {"relaxation_and_ground_state": ["The learned potential PET-MAD, first guess at the structure, which DFT may not use (20 atoms): 16 s on 4 vCPUs (AMD EPYC).", "r²SCAN+rVV10 single point, 2 runs (20 atoms): 11 s (72 k-points) and 17 s (24 k-points, spin-polarised) on 16 vCPUs (Intel Xeon).", "r²SCAN+rVV10 relaxation (20 atoms, 24 k-points, 5 steps): 5 s on 16 vCPUs (AMD EPYC).", "r²SCAN+rVV10 single point with band energies, 2 runs (20 atoms, 24 k-points): 14 s (bands at 26 k-points) and 16 s (bands at 53 k-points) on 16 vCPUs (Intel Xeon).", "Together these used 18 vCPU-minutes."]}}